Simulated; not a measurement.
{"formula": "NaMgCo2F8", "space_group": "Cmmm", "property": "electric field gradients and quadrupole couplings", "method": {"name": "r²SCAN+U (U = 2.3 eV on Co)", "program": "dft", "known_error": "In our tests on 74 crystals, none a known magnet or with a U, 83 quadrupole couplings lay typically 10% from the measured ones, but small ones can be far off, and in four salts with nearly degenerate d orbitals Fe's Mössbauer splittings were mostly 1.6 to 3 times too large."}, "notes": ["The gradients are for atoms at rest. Vzz is the tensor's principal value of largest size. A coupling is the size of eQVzz/h, for the isotope's tabulated quadrupole moment Q (Stone, IAEA, INDC(NDS)-0833, 2021). A site's number counts its element's sites in the structure's order.", "The gradients are those of the magnetic state, whose order, uneven filling of the orbitals or slight distortion can give a site a gradient or an asymmetry that the structure's symmetry forbids. Where it makes a site's atoms differ, the largest is given. An NQR line leaves out the hyperfine field of that order, which would split it.", "The remaining notes are on the crystal's structure and ground state.", "In our tests on five chlorides and bromides, the gap in r²SCAN with a U was up to 1.5 eV too narrow. We have tested no fluoride, whose gap may be several eV too narrow.", "r²SCAN+U can choose the wrong magnetic order, or give one to a crystal that really has none."], "caution": "The crystal's structure or ground state is in some doubt; see the notes after the results.", "structure": {"cell": {"a": 6.544, "b": 6.753, "c": 6.324}, "sites": [["Na", "2a", 0, 0, 0], ["Mg", "2d", 0, 0, 0.5], ["Co", "4l", 0, 0.5, 0.2512], ["F", "4i", 0, 0.3226, 0], ["F", "4j", 0, 0.3038, 0.5], ["F", "8o", 0.2086, 0, 0.2746]], "relaxed_in": "r²SCAN+U (U = 2.3 eV on Co)", "starting_structure": "a calculated one from the Alexandria database"}, "values": {"sites": {"Na": {"Vzz_1e21_V_per_m2": 0.71, "asymmetry": 0.15, "Vzz_axis": "along a", "isotope": "23Na", "quadrupole_coupling_size_MHz": 1.78, "highest_NQR_line_MHz": 0.891}, "Mg": {"Vzz_1e21_V_per_m2": 0.91, "asymmetry": 0.12, "isotope": "25Mg", "quadrupole_coupling_size_MHz": 4.38, "highest_NQR_line_MHz": 1.31}, "Co": {"Vzz_1e21_V_per_m2": 10.5, "asymmetry": 0.52, "isotope": "59Co", "quadrupole_coupling_size_MHz": 106, "highest_NQR_line_MHz": 22.1}, "F1": {"Vzz_1e21_V_per_m2": 6.04, "asymmetry": 0.27}, "F2": {"Vzz_1e21_V_per_m2": -7.46, "asymmetry": 0.01}, "F3": {"Vzz_1e21_V_per_m2": 7.86, "asymmetry": 0.18}}}, "ground_state": {"method": "r²SCAN+U", "program": "dft", "energy_above_hull_meV_per_atom": 30, "magnetic_order": "antiferromagnetic"}, "notes_on_the_results": {"notes": ["The remaining notes are on the crystal's structure and ground state.", "The electrons with a U may settle in several states, and this is the lowest that a search found in this cell."]}, "run_times": {"this_property": ["r²SCAN+U single point with electric field gradients (24 atoms, 128 k-points, spin-polarised): 31 s on 16 vCPUs (Intel Xeon)."]}}